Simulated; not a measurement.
{"formula": "Nd3SnN", "space_group": "Pm-3m", "property": "electric field gradients and quadrupole couplings", "method": {"name": "r²SCAN+rVV10", "program": "our DFT code", "known_error": "In our tests on 74 crystals, 83 quadrupole couplings of various elements lay typically 10% from the measured ones, and within 25% four times in five, though small ones can be far off."}, "notes": ["The gradients are for atoms at rest. Vzz is the tensor's principal value of largest size.", "Spin–orbit coupling is left out, which can move the gradients at and beside Sn. In our tests it moved some heavy elements' by next to nothing, and Bi's in Bi₂Se₃ by over half.", "In our tests on five metals of lanthanides with 4f in the core, each relaxed in both codes, our DFT code's and VASP's gradients at atoms other than the lanthanide and Pt differed by up to a quarter, and small ones and their asymmetries by more.", "The remaining notes are on the crystal's structure and ground state.", "Nd is calculated as trivalent, with its 4f electrons held in the core, so their moment and levels are left out. Its PAW file is pslibrary's, regenerated with an added f projector that was set by agreement with VASP.", "The ground state's values with spin–orbit coupling are our DFT code's without it, plus the changes that VASP finds in r²SCAN, since our DFT code can't add it with our PAW files that hold 4f electrons in the core."], "structure": {"cell": {"a": 4.982}, "sites": [["Nd", "3c", 0, 0.5, 0.5], ["Sn", "1a", 0, 0, 0], ["N", "1b", 0.5, 0.5, 0.5]], "relaxed_in": "r²SCAN+rVV10", "starting_structure": "a calculated one from the Materials Project"}, "values": {"sites": {"Nd": {"Vzz_1e21_V_per_m2": null}, "Sn": {"Vzz_1e21_V_per_m2": 0.0}, "N": {"Vzz_1e21_V_per_m2": 0.0}}}, "ground_state": {"method": "r²SCAN+rVV10", "program": "our DFT code", "energy_above_hull_meV_per_atom": 0, "magnetic_order_without_4f_moments": "none"}, "notes_on_the_results": {"notes": ["In 10²¹ V/m², Vzz comes out as −32.8 (asymmetry 0.00) at Nd. That isn't given as a value, since the 4f electrons are frozen as a round shell, which leaves out their own gradient."]}, "run_times": {"this_property": ["Our DFT code, r²SCAN+rVV10 single point with electric field gradients, 2 runs (5 atoms): 9 s (1,458 k-points) and 13 s (3,456 k-points) on 4 vCPUs (AMD EPYC)."]}}